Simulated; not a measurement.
{"formula": "La2Zn", "space_group": "Pnma", "property": "electric field gradients and quadrupole couplings", "method": {"name": "r²SCAN", "program": "dft", "known_error": "In our tests on 74 crystals, 83 quadrupole couplings of various elements lay typically 10% from the measured ones, and within 25% four times in five, though small ones can be far off."}, "notes": ["The gradients are for atoms at rest. Vzz is the tensor's principal value of largest size. A coupling is the size of eQVzz/h, for the isotope's tabulated quadrupole moment Q (Stone, IAEA, INDC(NDS)-0833, 2021). A site's number counts its element's sites in the structure's order."], "caution": "Some of these results are doubtful; see the notes after them.", "structure": {"cell": {"a": 6.88, "b": 5.287, "c": 9.724}, "sites": [["La", "4c", 0.0053, 0.25, 0.1875], ["La", "4c", 0.1906, 0.25, 0.5793], ["Zn", "4c", 0.2306, 0.25, 0.8986]], "relaxed_in": "r²SCAN", "starting_structure": "a calculated one from the Alexandria database"}, "values": {"sites": {"La1": {"Vzz_1e21_V_per_m2": 7.96, "asymmetry": 0.36, "Vzz_axis": "along a", "isotope": "139La", "quadrupole_coupling_size_MHz": 39.6, "highest_NQR_line_MHz": 8.38}, "La2": {"Vzz_1e21_V_per_m2": -7.04, "asymmetry": 0.01, "Vzz_axis": "at 37° to its shortest bond (to Zn)", "isotope": "139La", "quadrupole_coupling_size_MHz": 35.0, "highest_NQR_line_MHz": 7.51}, "Zn": {"Vzz_1e21_V_per_m2": 1.57, "asymmetry": 0.05, "isotope": "67Zn", "quadrupole_coupling_size_MHz": 4.63, "highest_NQR_line_MHz": 1.39}}}, "ground_state": {"method": "r²SCAN", "program": "dft", "energy_above_hull_meV_per_atom": 0, "magnetic_order": "none"}, "notes_on_the_results": {"notes": ["At Zn, a coarser mesh of k-points may change the gradient by up to a quarter, or by 0.04 × 10²¹ V/m² where it is small."]}, "run_times": {"this_property": ["r²SCAN single point with electric field gradients, 2 runs (12 atoms): 6 s (240 k-points) and 32 s (540 k-points) on 16 vCPUs."]}}